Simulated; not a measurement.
{"formula": "Ac2AgSbO6", "space_group": "C2/m", "property": "band gap", "method": {"name": "HSE06, without phonons or spin–orbit coupling, but for the values that name the coupling", "program": "dft", "known_error": "In our tests on 80 compounds of Cu or Ag, HSE06 missed the measured gap by 0.35 eV on average, and was usually too narrow."}, "notes": ["The change that spin–orbit coupling makes to the gap is from HSE06 made self-consistent with it.", "Coordinates of k are in the reciprocal axes of the conventional cell."], "values": {"band_gap_eV": 2.74, "gap_type": "indirect, but nearly direct", "valence_top_at": "zone-boundary point k = (1, 0, 0)", "conduction_bottom_at": "Γ", "least_direct_gap_eV": 2.76, "least_direct_gap_at": "Γ", "band_gap_with_spin_orbit_eV": 2.72, "least_direct_gap_with_spin_orbit_eV": 2.75}, "structure": {"cell": {"a": 10.304, "b": 5.773, "c": 6.035, "beta": 122.08}, "sites": [["Ag", "2a", 0, 0, 0], ["Ac", "4i", 0.2466, 0, 0.7329], ["Sb", "2d", 0, 0.5, 0.5], ["O", "4i", 0.29, 0, 0.1778], ["O", "8j", 0.0706, 0.2608, 0.3504]], "relaxed_in": "r²SCAN", "starting_structure": "a calculated one from the Open Quantum Materials Database"}, "ground_state": {"method": "r²SCAN", "program": "dft", "energy_above_hull_meV_per_atom": 35, "band_gap_eV": 1.75, "band_gap_with_spin_orbit_eV": 1.74, "magnetic_order": "none"}, "run_times": {"this_property": ["HSE06 single point with band energies, 2 runs (10 atoms, bands at 1 k-point): 11 s (3×3×3 k-mesh) and 25 s (4×4×4 k-mesh) on 16 vCPUs (Intel Xeon).", "HSE06+SOC single point with band energies (10 atoms, 3×3×3 k-mesh, bands at 1 k-point): 2.3 min on 32 vCPUs (Intel Xeon).", "Together these used 84 vCPU-minutes."]}}